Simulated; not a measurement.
{"title": "The residual resistivity of Ir (fcc) with Ta on sites of Ir, 5.8 for each 100 of all its sites", "composition, at.%": {"Ir": 94.2, "Ta": 5.8}, "the perfect crystal": "Ir (fcc), Fm-3m (225)", "series": ["The residual resistivity of Ir (fcc) with Ta on sites of Ir", "The residual resistivity of Ir (fcc) with defects, about 6 for each 100 of all the crystal's sites", "The residual resistivity of metals with Ta on sites of the host, about 6 for each 100 of all the crystal's sites"], "method": "The Kubo–Greenwood formula, summed by our own script on the levels and velocities of plane-wave PAW DFT in VASP 6.6.1, in r²SCAN, PBEsol and LDA, all on structures that PBEsol relaxed at 400 eV on 2×2×2 k-points. Each method has one self-consistent run on each cell, on 8 other inequivalent k-points, at 400 eV, with a Gaussian smearing of 0.1 eV and the PBE PAW datasets Ta and Ir. The runs have no spin, and no moments were tried. A periodic cell conducts perfectly by itself, so each one's conductivity, as a mean over directions, was summed with an added scattering rate η of 0.1 to 0.5 eV (a Lorentzian's half width), and fitted to 1/(ρ + aη) + cη. The result is the cells' mean ρ, and the extrapolation is our own. The atoms are at rest, so it leaves out phonons, as well as grain boundaries, surfaces, spin–orbit coupling and localisation beyond the cell.", "structures found by": "Three supercells of different shapes each had 208 Ir sites. In each, 12 random Ir atoms were replaced by Ta. Each cell was shaken and relaxed on the learned potential PET-MAD, and PBEsol then relaxed its atoms and its cell. The disorder is frozen in, and wasn't annealed. We didn't calculate whether the crystal would hold so much, or would hold it in this form, so a real film may instead have other defects, clusters or a second phase.", "our tests": "We compared about 680 of our results with about 3 defects for each 100 sites, in PBEsol, with the dilute limit by another method and program, which they needn't match exactly. In hosts with ample carriers, about 530 defects with no spin gave a median of 0.99 times that limit, with four fifths between 0.78 and 1.22 times, and all between 0.3 and 2.5. Another 70 weak scatterers, whose limit is under 5 µΩ·cm, gave 0.8 to 2.3 times, and 34 that were run with spin 0.2 to 1.9. In semimetals and other hosts with few carriers, 46 gave 0.1 to 3.3 times. That leaves out the cases that we call unresolved and ten whose guests lay in another place, and no larger amount was compared. The functionals share these errors, so their spread is no bound on them.", "lab check": "This method narrowly passed its lab check on crystals. r²SCAN (or PBEsol, for three with moments) was off by a factor of 1.32 on average, where our limit for passing is 1.35, against the measured residual resistivities of 21 crystals with 2 to 26% of vacancies or solutes. It gave 0.6 to 1.3 times the measured value, but 3.5 times for one nitride whose perfect crystal is unstable. It put in the right order all ten pairs that differ only in amount, and whose measured values differ by over 20%. None had interstitials or exchanged atoms, and none was of NiAl, TiN, Ru, Mo, Rh or Ir.", "doubts": ["Spin–orbit coupling, which these values lack, raised the resistivity of a lone defect of their sort by 24% in our other runs."], "results": {"r²SCAN": {"the residual resistivity, in µΩ·cm": 18.4, "the same from each cell alone, µΩ·cm": [18.9, 18.8, 17.4], "the same from η of 0.2 to 0.6 eV, µΩ·cm": 19.3, "the same for the perfect crystal, which should give zero, µΩ·cm": 0.1, "states at the Fermi level, per eV and atom": 0.8, "the perfect crystal's states there": 0.81}, "PBEsol": {"the residual resistivity, in µΩ·cm": 17.0, "the same from each cell alone, µΩ·cm": [17.2, 17.6, 16.3], "the same from η of 0.2 to 0.6 eV, µΩ·cm": 17.9, "the same for the perfect crystal, which should give zero, µΩ·cm": 0.1, "states at the Fermi level, per eV and atom": 0.85, "the perfect crystal's states there": 0.84}, "LDA": {"the residual resistivity, in µΩ·cm": 17.1, "the same from each cell alone, µΩ·cm": [17.5, 17.5, 16.4], "the same from η of 0.2 to 0.6 eV, µΩ·cm": 18.0, "the same for the perfect crystal, which should give zero, µΩ·cm": 0.1, "states at the Fermi level, per eV and atom": 0.85, "the perfect crystal's states there": 0.84}}, "the methods' range, as % of their mean": 8, "the resistivity over the number of defects for each 100 of all the sites, µΩ·cm": {"r²SCAN": 3.2, "PBEsol": 2.9, "LDA": 3.0}, "each element's rough share of the states at the Fermi level within the atoms' spheres, in r²SCAN, %": {"Ir": 97, "Ta": 3}, "the relaxed cells, in PBEsol": {"density, g/cm³": 22.3, "the perfect crystal's density, g/cm³": 22.6, "swelling over the perfect crystal with as many sites, % by volume (unsure by 0.5 points or more)": 1.1, "the largest principal strain of any cell against the perfect crystal, at equal volumes, % (unsure by up to 2 points)": 0.1, "rms move of the atoms from their sites, Å": 0.03, "shortest and typical distance from an atom of the first element to the nearest of the second, Å": {"Ta–Ta": [2.88, 3.5], "Ta–Ir": [2.61, 2.67], "Ir–Ir": [2.64, 2.69]}}, "the first cell": {"vectors, Å": [[3.855, -9.619, 9.628], [3.843, -7.694, -11.547], [13.471, 5.77, 0.007]], "atoms, Å": [["Ta", 17.34, -11.55, -1.91], ["Ta", 9.62, -7.69, -5.77], ["Ta", 11.49, -11.49, -0.1], ["Ta", 15.41, -7.68, 0.0], ["Ta", 13.57, -11.5, 2.0], ["Ta", 7.64, -3.94, -7.64], ["Ta", 5.76, -9.63, -3.84], ["Ta", 15.39, 0.01, -3.83], ["Ta", 15.39, 0.0, 0.0], ["Ta", 7.7, -1.93, -1.92], ["Ta", 7.63, -3.85, 3.78], ["Ta", 9.68, -3.86, 5.84], ["Ir", 17.31, -3.86, -9.61], ["Ir", 17.32, -5.78, -7.7], ["Ir", 17.34, -7.66, -5.78], ["Ir", 15.42, -11.56, -3.87], ["Ir", 17.32, -9.61, -3.83], ["Ir", 19.26, -7.71, -3.86], ["Ir", 15.41, -13.46, -1.92], ["Ir", 19.24, -9.62, -1.91], ["Ir", 11.56, -5.77, -9.6], ["Ir", 13.46, -3.85, -9.62], ["Ir", 15.4, -1.94, -9.61], ["Ir", 9.61, -9.61, -7.74], ["Ir", 11.56, -7.73, -7.7], ["Ir", 13.49, -5.82, -7.67], ["Ir", 15.37, -3.88, -7.73], ["Ir", 9.62, -11.54, -5.76], ["Ir", 11.55, -9.65, -5.77], ["Ir", 13.47, -7.7, -5.77], ["Ir", 15.4, -5.77, -5.75], ["Ir", 17.32, -3.85, -5.77], ["Ir", 9.64, -13.49, -3.85], ["Ir", 11.55, -11.54, -3.84], ["Ir", 13.47, -9.61, -3.84], ["Ir", 15.38, -7.72, -3.84], ["Ir", 17.32, -5.77, -3.83], ["Ir", 9.61, -15.39, -1.92], ["Ir", 11.55, -13.48, -1.92], ["Ir", 13.47, -11.55, -1.91], ["Ir", 15.39, -9.61, -1.93], ["Ir", 17.32, -7.71, -1.91], ["Ir", 15.39, -11.53, 0.0], ["Ir", 17.34, -9.61, 0.03], ["Ir", 19.25, -7.71, 0.03], ["Ir", 5.73, -7.7, -9.64], ["Ir", 7.69, -5.77, -9.63], ["Ir", 9.58, -3.79, -9.59], ["Ir", 5.77, -9.6, -7.68], ["Ir", 7.68, -7.67, -7.7], ["Ir", 9.64, -5.77, -7.71], ["Ir", 11.54, -3.86, -7.7], ["Ir", 13.47, -1.92, -7.69], ["Ir", 15.39, 0.0, -7.68], ["Ir", 5.76, -11.55, -5.78], ["Ir", 7.7, -9.63, -5.78], ["Ir", 11.55, -5.77, -5.78], ["Ir", 13.49, -3.84, -5.77], ["Ir", 15.39, -1.92, -5.77], ["Ir", 7.65, -11.53, -3.86], ["Ir", 9.61, -9.62, -3.86], ["Ir", 11.52, -7.67, -3.88], ["Ir", 13.47, -5.77, -3.84], ["Ir", 15.4, -3.85, -3.87], ["Ir", 7.69, -13.45, -1.94], ["Ir", 9.58, -11.56, -1.89], ["Ir", 11.55, -9.6, -1.93], ["Ir", 13.48, -7.65, -1.89], ["Ir", 15.41, -5.76, -1.92], ["Ir", 17.32, -3.85, -1.91], ["Ir", 7.67, -15.41, 0.01], ["Ir", 9.62, -13.46, 0.0], ["Ir", 13.47, -9.62, 0.0], ["Ir", 17.32, -5.77, 0.01], ["Ir", 15.4, -9.6, 1.93], ["Ir", 17.36, -7.66, 1.96], ["Ir", 3.84, -7.72, -7.67], ["Ir", 5.77, -5.76, -7.74], ["Ir", 5.76, -7.71, -5.77], ["Ir", 7.67, -5.81, -5.76], ["Ir", 9.62, -3.86, -5.78], ["Ir", 11.58, -1.95, -5.76], ["Ir", 13.47, 0.0, -5.76], ["Ir", 7.69, -7.71, -3.81], ["Ir", 9.63, -5.77, -3.83], ["Ir", 11.55, -3.87, -3.82], ["Ir", 13.5, -1.92, -3.81], ["Ir", 5.78, -11.55, -1.92], ["Ir", 7.7, -9.62, -1.92], ["Ir", 9.63, -7.69, -1.92], ["Ir", 11.57, -5.8, -1.92], ["Ir", 13.47, -3.85, -1.91], ["Ir", 15.39, -1.93, -1.91], ["Ir", 7.7, -11.54, 0.01], ["Ir", 9.64, -9.6, 0.02], ["Ir", 11.55, -7.69, 0.02], ["Ir", 13.47, -5.78, 0.02], ["Ir", 15.38, -3.87, 0.05], ["Ir", 7.7, -13.47, 1.93], ["Ir", 9.64, -11.55, 1.93], ["Ir", 11.56, -9.65, 1.93], ["Ir", 13.47, -7.69, 1.93], ["Ir", 15.4, -5.78, 1.94], ["Ir", 17.32, -3.85, 1.93], ["Ir", 13.47, -9.61, 3.87], ["Ir", 15.41, -7.69, 3.86], ["Ir", 17.32, -5.77, 3.86], ["Ir", 3.85, -5.77, -5.76], ["Ir", 5.74, -3.82, -5.76], ["Ir", 7.71, -1.93, -5.79], ["Ir", 3.85, -7.69, -3.85], ["Ir", 5.79, -5.77, -3.87], ["Ir", 7.69, -3.84, -3.85], ["Ir", 9.62, -1.93, -3.84], ["Ir", 11.54, -0.01, -3.86], ["Ir", 13.47, 1.92, -3.84], ["Ir", 5.75, -7.69, -1.9], ["Ir", 7.68, -5.77, -1.92], ["Ir", 9.62, -3.82, -1.91], ["Ir", 11.55, -1.92, -1.93], ["Ir", 13.46, 0.0, -1.92], ["Ir", 5.81, -9.62, 0.0], ["Ir", 7.67, -7.68, -0.03], ["Ir", 9.62, -5.77, 0.0], ["Ir", 11.53, -3.85, -0.01], ["Ir", 13.46, -1.93, 0.01], ["Ir", 5.79, -11.51, 1.9], ["Ir", 7.69, -9.59, 1.93], ["Ir", 9.61, -7.69, 1.92], ["Ir", 11.54, -5.77, 1.94], ["Ir", 13.48, -3.85, 1.92], ["Ir", 15.39, -1.93, 1.92], ["Ir", 7.68, -11.53, 3.85], ["Ir", 9.63, -9.62, 3.85], ["Ir", 11.55, -7.68, 3.87], ["Ir", 13.48, -5.78, 3.86], ["Ir", 15.39, -3.85, 3.9], ["Ir", 13.51, -7.71, 5.79], ["Ir", 15.38, -5.74, 5.79], ["Ir", 17.34, -3.85, 5.76], ["Ir", 1.95, -3.85, -5.74], ["Ir", 3.82, -3.85, -3.82], ["Ir", 5.77, -1.9, -3.82], ["Ir", 7.69, 0.02, -3.83], ["Ir", 3.83, -5.79, -1.92], ["Ir", 5.77, -3.85, -1.92], ["Ir", 9.63, 0.0, -1.92], ["Ir", 11.58, 1.95, -1.92], ["Ir", 13.47, 3.84, -1.92], ["Ir", 3.85, -7.7, 0.0], ["Ir", 5.79, -5.75, 0.04], ["Ir", 7.7, -3.84, 0.0], ["Ir", 9.64, -1.93, 0.01], ["Ir", 11.53, 0.0, 0.03], ["Ir", 13.5, 1.9, 0.01], ["Ir", 5.77, -7.7, 1.94], ["Ir", 7.7, -5.8, 1.96], ["Ir", 9.62, -3.85, 1.94], ["Ir", 11.57, -1.93, 1.95], ["Ir", 13.47, -0.01, 1.93], ["Ir", 5.77, -9.61, 3.85], ["Ir", 7.71, -7.69, 3.86], ["Ir", 9.61, -5.74, 3.86], ["Ir", 11.55, -3.85, 3.85], ["Ir", 13.46, -1.92, 3.86], ["Ir", 15.41, -0.02, 3.82], ["Ir", 5.78, -11.52, 5.76], ["Ir", 7.7, -9.61, 5.77], ["Ir", 9.63, -7.69, 5.78], ["Ir", 11.55, -5.78, 5.78], ["Ir", 13.47, -3.84, 5.78], ["Ir", 15.39, -1.92, 5.77], ["Ir", 11.56, -7.69, 7.71], ["Ir", 13.48, -5.78, 7.71], ["Ir", 15.4, -3.83, 7.71], ["Ir", 1.93, -3.85, -1.92], ["Ir", 3.85, -1.92, -1.92], ["Ir", 5.77, 0.02, -1.92], ["Ir", 3.82, -3.85, -0.02], ["Ir", 5.79, -1.91, -0.01], ["Ir", 7.7, 0.03, -0.02], ["Ir", 9.63, 1.93, 0.0], ["Ir", 11.53, 3.87, 0.0], ["Ir", 3.85, -5.78, 1.91], ["Ir", 5.77, -3.87, 1.9], ["Ir", 7.71, -1.92, 1.92], ["Ir", 9.64, 0.01, 1.89], ["Ir", 11.55, 1.92, 1.92], ["Ir", 3.83, -7.71, 3.84], ["Ir", 5.78, -5.78, 3.88], ["Ir", 9.62, -1.95, 3.86], ["Ir", 11.55, 0.01, 3.88], ["Ir", 5.75, -7.71, 5.77], ["Ir", 7.7, -5.75, 5.77], ["Ir", 11.56, -1.92, 5.79], ["Ir", 5.77, -9.63, 7.7], ["Ir", 7.68, -7.71, 7.69], ["Ir", 9.62, -5.79, 7.71], ["Ir", 1.92, -1.91, 0.02], ["Ir", 3.85, -0.02, -0.02], ["Ir", 5.75, 1.88, 0.02], ["Ir", 1.93, -3.84, 1.93], ["Ir", 3.83, -1.92, 1.95], ["Ir", 5.77, 0.0, 1.92], ["Ir", 3.85, -3.85, 3.85], ["Ir", 3.85, -5.78, 5.77], ["Ir", 3.86, -7.69, 7.7], ["Ir", 3.86, -9.61, 9.62]]}, "run_times": ["relaxations with the learned potential PET-MAD, and not DFT, 4 runs (208 atoms): 28 to 32 s each on 4 vCPUs (AMD EPYC).", "PBEsol relaxation, in VASP, 4 runs (208 atoms): 1,807 to 3,558 s each on 32 vCPUs (AMD EPYC, Intel Xeon).", "r²SCAN single point with optical matrix elements, in VASP, 6 runs (208 atoms): 3,081 to 7,632 s each on 32 vCPUs (AMD EPYC, Intel Xeon).", "PBEsol single point with optical matrix elements, in VASP, 6 runs (208 atoms): 2,370 to 8,247 s each on 32 vCPUs (AMD EPYC).", "LDA single point with optical matrix elements, in VASP, 6 runs (208 atoms): 1,721 to 7,662 s each on 32 vCPUs (AMD EPYC, Intel Xeon)."]}